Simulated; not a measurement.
{"formula": "Sc2NiZn3", "space_group": "R-3m", "property": "optical response and colour of a metal", "method": {"name": "r²SCAN", "program": "dft", "known_error": "In our tests on 21 metals, its reflectance near 633 nm missed the measured one by 4 percentage points in the median, but by 19 to 28 in copper, TiN and AuAl₂, and in an earlier test by 38 in VN."}, "notes": ["The spectrum is that of independent particles, without local fields or spin–orbit coupling. The free electrons' damping isn't calculated, but taken as 0.1 eV. The transitions between bands are smeared by 0.1 eV, and their lifetimes, which would smooth peaks and dips, are left out.", "A reflectance is a flat surface's at normal incidence, and the colour is that of its mirror reflection in daylight. They and ε are means over polarisations. The film is free-standing and has that mean ε, and the sunlight is AM1.5G. The sphere is far smaller than the wavelength, and a value for a range is a mean over photon energy.", "The lowest plasmon is taken as the first energy at which ε₁ rises through zero with an ε₂ under 2, or under 5 if that zero is sharp. The strongest peak of energy loss can lie far higher. Over 8 eV ε₁ often grazes zero, so the plasmon can be many eV wide, and another zero could have counted. Its energy hasn't been tested against measurement."], "values": {"unscreened_plasma_energy_of_free_electrons_eV": 4.72, "least_unscreened_plasma_energy_over_polarisations_eV": 4.55, "polarisation_of_plasmon_and_onset": "none, as they are those of the mean ε", "lowest_plasmon_eV": 13.54, "interband_onset_eV": null, "reflectance_percent": {"450 nm": 52, "550 nm": 57, "633 nm": 57, "650 nm": 57}, "permittivity_at_633_nm": {"ε1": -4.6, "ε2": 17}, "interband_ε2": {"0.5 eV": 55, "0.75 eV": 38, "1 eV": 25, "1.25 eV": 22, "1.5 eV": 16, "2 eV": 16, "3 eV": 9.2, "5 eV": 9.8}, "plasmonic_quality_−ε1/ε2_at_633_nm": 0.27, "colour_CIELAB": {"L*": 80, "a*": -3, "b*": 4, "C*": 5}, "sunlight_absorbed_by_an_opaque_piece_percent": 39, "daylight_through_a_10_nm_film_percent": 27, "width_of_hyperbolic_range_eV": 0.0, "absorption_of_a_small_sphere_in_water_um2_per_um3": {"400 to 700 nm": 21, "700 to 1350 nm": 6.6}, "mean_interband_ε2_from_800_to_2500_nm": 29}, "structure": {"cell": {"a": 5.09, "c": 12.558}, "sites": [["Sc", "6c", 0, 0, 0.3738], ["Ni", "3a", 0, 0, 0], ["Zn", "9d", 0.5, 0, 0.5]], "relaxed_in": "r²SCAN", "starting_structure": "a calculated one from the Alexandria database"}, "ground_state": {"method": "r²SCAN", "program": "dft", "energy_above_hull_meV_per_atom": 37, "magnetic_order": "none"}, "notes_on_the_results": {"notes": ["The free electrons' plasma energy is 4.72 eV (4.8 across c and 4.5 along c). The mean ε₁ first rises through zero at 4.05 eV, but with an ε₂ of 7.2 that is too damped to count as a plasmon. The lowest zero that is sharp, or has little loss, is the plasmon at 13.54 eV.", "Up to 8 eV, the mean ε₂ of the transitions between bands has a local peak of 10 at 5.1 eV. It is already over 1 at 0.3 eV, the lowest energy that is looked at, so no onset is given. A clear window, in which it stays under 1 just above the plasmon, is looked for only where the plasmon lies under 5 eV.", "At 633 nm, depending on the polarisation, it reflects 55% across c and 61% along c, a contrast of 6 points.", "Between 0.5 and 5 eV, a small sphere of it in water absorbs with its most prominent peak at 4.48 eV, where its cross-section for each volume is 59 μm² per μm³ and ε is −1.5 + 5.9i for the polarisation that absorbs most. The sphere's plasmon needs ε₁ near −3.5 and a small ε₂.", "From 4.22 eV to 4.62 eV, ε₁ is negative for one polarisation and positive for another, and that is the widest of several such stretches. But to count as hyperbolic it has to be larger in size than ε₂ in both, and no such range is 0.05 eV wide. Within that stretch it comes nearest at 4.53 eV, where ε is 1.2 + 6.1i across c and −1.1 + 5.4i along c."]}, "run_times": {"this_property": ["r²SCAN single point with independent-particle optics (6 atoms, 9×9×9 k-mesh, 83 bands, k·p interpolation between the k-points): 50 s on 4 vCPUs (AMD EPYC)."]}}